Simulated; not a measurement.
{"formula": "CsSrAlSe3", "space_group": "Cmcm", "property": "band gap", "method": {"name": "HSE06, without phonons or spin–orbit coupling, but for the values that name the coupling", "program": "dft", "known_error": "In our tests on 150 semiconductors to which it gave 1 to 4 eV, HSE06 missed the measured gap by 0.3 eV on average, and was up to about 1 eV too narrow in ionic ones."}, "structure": {"cell": {"a": 4.208, "b": 15.923, "c": 11.954}, "sites": [["Cs", "4c", 0, 0.266, 0.25], ["Sr", "4a", 0, 0, 0], ["Al", "4c", 0, 0.5495, 0.25], ["Se", "4c", 0, 0.9558, 0.25], ["Se", "8f", 0, 0.3744, 0.5827]], "relaxed_in": "r²SCAN+rVV10", "starting_structure": "a calculated one from the Open Quantum Materials Database"}, "values": {"band_gap_eV": 2.64, "gap_type": "direct", "valence_top_at": "Γ", "conduction_bottom_at": "Γ", "least_direct_gap_eV": 2.64, "band_gap_with_spin_orbit_eV": 2.61}, "ground_state": {"method": "r²SCAN+rVV10", "program": "dft", "energy_above_hull_meV_per_atom": 77, "band_gap_eV": 2.16, "magnetic_order": "none"}, "notes_on_the_results": {"notes": ["The gap with spin–orbit coupling is HSE06's, less the 0.03 eV that the coupling takes from the gap in r²SCAN on this structure."]}, "run_times": {"this_property": ["HSE06 single point with band energies (12 atoms, 24 k-points, bands at 2 k-points): 23 s on 16 vCPUs (Intel Xeon).", "r²SCAN single point, 2 runs (12 atoms): 13 s (24 k-points) and 24 s (120 k-points) on 4 vCPUs (Intel Xeon).", "r²SCAN single point with band energies (12 atoms, 24 k-points, bands at 49 k-points): 18 s on 16 vCPUs (Intel Xeon).", "r²SCAN single point with band energies (12 atoms, 24 k-points, bands at 4 k-points): 13 s on 4 vCPUs (Intel Xeon).", "r²SCAN+SOC single point with band energies (12 atoms, 24 k-points, with a search for the band edges over many further k-points): 12 s on 16 vCPUs (AMD EPYC).", "Together these used 17 vCPU-minutes.", "Of these, the runs added for a study of the band edges with spin–orbit coupling (methods run: r²SCAN, r²SCAN+SOC) used 11 vCPU-minutes.", "A calculation may also rest on runs that weren't added for it."]}}